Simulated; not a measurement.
{"material": "amorphous Ge₃₀S₂₈Te₂₆Se₁₆", "family": "selector and phase-change alloys", "design": {"base": "Te", "second": "Se", "second_percent": 16, "third": "Ge", "third_percent": 30, "fourth": "S", "fourth_percent": 28}, "nominal_atomic_percent": {"Ge": 30.0, "S": 28.0, "Se": 16.0, "Te": 26.0}, "method": "One cell of this glass, which learned potentials quenched from the melt and DFT then relaxed. One cell's values scatter about the glass's. The melts were cooled under a load, which was chosen to bring six trial glasses near their measured densities. So fast a quench leaves more disorder than a real glass has, and the composition may really crystallise or unmix. VASP then calculated the cells in r²SCAN+rVV10 at one k-point, without spin. A cell counts as relaxed if no force is over 0.15 eV/Å. A learned potential proposes how the ions follow a strain or a field, and directions in which it slides are pinned. That can leave one cell's modulus a fifth too high. The moduli are Voigt's averages, an upper bound. Neighbours are counted within 0.4 Å of the sum of their covalent radii but not across four-membered rings, and their means are over the atoms. The mean bond length averages each kind of bond's median. The formation energy is from the elements' crystals and molecules, whose runs had their own cutoff and k-meshes, with no correction. The electrons' responses are plain r²SCAN's. The spectrum is of independent electrons on a finer mesh, with the empty bands raised by HSE06's shift. Tauc's line is fitted where α is 100,000 to 400,000 per cm. The index is at 1550 nm, from that spectrum alone. The index leaves out the defects' absorption, below the Tauc gap or under 0.25 eV in r²SCAN. A nearly gapless cell's index can be a fifth from the others'.", "check_against_measurements": {"summary": "Against measurements on chalcogenide films and glasses, this method's mean error, and its root-mean-square error in a change, were: density 3% low and 4% (32 cases, and 1 with no value); Young's modulus 14% low and 20% (32 cases); index 7% high and 11% (18 cases); dielectric constant κ 4% high and 24% (8 cases, and 2 with no value); Tauc gap 22% low and 29% (27 cases). Over amorphous materials of all sorts, they were 1% high and 2% for 50 bond lengths, and 1% high and 13% for 53 coordination numbers. Between like materials the Tauc gap did no better than predicting no change. There were too few cases to judge dielectric constant κ. No formation energy or thermal conductivity was compared.", "properties": {"density": {"bar": "met", "least_change_taken_as_resolved": "10%"}, "Young's modulus": {"bar": "missed, with an error in a change of 20%, against a bar of 13% and 44% for predicting no change", "least_change_taken_as_resolved": "22%"}, "refractive index": {"bar": "missed, with an error in a change of 11%, against a bar of 3.5% and 22% for predicting no change", "least_change_taken_as_resolved": "13%"}, "mean bond length": {"bar": "missed, with an error in a change of 2.7% among films, against a bar of 2% and 22% for predicting no change", "least_change_taken_as_resolved": "4%"}, "mean coordination number": {"bar": "missed, with an error in a change of 13% (15% among films), against a bar of 10% and 69% for predicting no change", "least_change_taken_as_resolved": "17%"}}, "failed": {"Tauc gap, between like materials": "an error in a change of 29%, against a bar of 9% and 24% for predicting no change"}}, "atoms_in_the_cell": {"Ge": 30, "S": 28, "Se": 16, "Te": 26}, "density_g_per_cm3": 4.088, "youngs_modulus_gpa": 16.112, "mean_coordination": 2.6, "mean_bond_length_angstrom": 2.411, "formation_energy_ev_per_atom": -0.156, "static_dielectric_constant": 10.282, "refractive_index": 2.698, "tauc_gap_ev": 1.222, "bulk_modulus_gpa": 12.123, "shear_modulus_gpa": 6.301, "electronic_dielectric_constant": 6.885, "hse06_gap_between_levels_at_gamma_ev": 1.201, "failures": [], "structure_from_the_learned_potential": {"cubic_cell_side_angstrom": 14.56, "positions_angstrom": {"Ge": [[11.714, 8.66, 8.981], [10.562, 1.229, 7.194], [7.994, 12.141, 12.729], [0.236, 14.213, 2.322], [12.42, 6.771, 11.784], [13.92, 12.793, 11.504], [0.503, 9.245, 11.633], [2.436, 13.811, 8.704], [14.55, 4.287, 6.085], [11.361, 14.49, 4.147], [2.586, 1.736, 0.693], [3.435, 14.342, 3.632], [10.423, 13.884, 10.788], [1.654, 10.914, 8.647], [5.003, 7.704, 10.889], [7.03, 1.037, 4.3], [14.555, 9.912, 5.66], [6.137, 7.268, 8.017], [3.807, 4.382, 7.556], [1.576, 11.52, 3.776], [1.245, 2.452, 8.92], [12.104, 7.076, 5.876], [6.15, 11.302, 9.855], [3.223, 7.796, 13.256], [9.438, 10.303, 8.95], [2.285, 0.443, 11.884], [10.731, 4.284, 13.669], [13.614, 5.558, 0.279], [1.949, 5.234, 0.932], [11.456, 3.605, 4.603]], "S": [[3.379, 12.033, 7.723], [2.018, 0.982, 7.391], [14.269, 6.507, 5.944], [5.082, 8.944, 12.729], [0.198, 12.114, 5.445], [3.042, 3.538, 1.919], [13.332, 10.549, 11.819], [4.237, 6.523, 7.056], [1.338, 0.419, 4.111], [11.022, 6.771, 7.779], [1.018, 12.191, 1.729], [3.694, 12.152, 4.071], [10.728, 7.885, 10.948], [3.807, 14.485, 10.31], [12.559, 7.338, 13.969], [0.763, 9.175, 7.628], [2.303, 10.082, 10.593], [3.919, 0.113, 1.48], [3.19, 6.52, 11.42], [1.388, 9.312, 3.993], [12.153, 3.964, 0.802], [1.358, 8.898, 13.686], [0.792, 4.749, 13.642], [2.738, 3.997, 9.498], [13.622, 3.173, 4.377], [12.696, 13.537, 2.631], [0.432, 12.765, 9.051], [12.25, 0.131, 6.183]], "Se": [[13.799, 3.438, 8.173], [7.672, 11.683, 7.945], [12.254, 9.415, 5.364], [0.366, 1.453, 10.872], [10.359, 1.935, 3.316], [3.804, 6.68, 0.683], [12.056, 4.432, 11.678], [10.775, 3.589, 6.869], [6.769, 6.308, 10.109], [0.246, 1.345, 0.682], [3.503, 2.082, 13.108], [8.105, 13.976, 11.244], [4.78, 0.931, 5.204], [4.923, 9.168, 8.965], [0.217, 6.188, 2.223], [14.401, 7.206, 10.556]], "Te": [[8.105, 9.936, 11.308], [6.794, 5.248, 13.801], [7.542, 3.416, 11.913], [5.635, 12.697, 13.573], [9.326, 2.122, 13.538], [8.131, 0.472, 6.685], [5.926, 2.921, 7.845], [5.855, 4.9, 4.116], [9.611, 12.537, 4.121], [6.331, 10.204, 5.592], [10.838, 1.657, 9.76], [9.926, 12.03, 14.484], [2.428, 3.896, 5.397], [7.748, 13.76, 2.586], [7.179, 7.47, 2.468], [7.534, 4.506, 6.297], [7.088, 3.019, 2.552], [1.558, 12.882, 13.065], [7.923, 8.141, 6.368], [10.823, 6.012, 3.854], [11.668, 13.789, 13.134], [9.279, 6.454, 14.081], [4.973, 8.636, 3.586], [5.346, 10.894, 1.171], [7.739, 9.631, 0.662], [11.301, 12.189, 9.104]]}}, "structure_relaxed_by_dft": {"cubic_cell_side_angstrom": 14.597, "positions_angstrom": {"Ge": [[11.718, 8.675, 8.874], [10.524, 1.289, 7.004], [8.023, 12.245, 12.716], [0.294, 14.148, 2.377], [12.458, 6.837, 11.722], [13.778, 12.772, 11.461], [0.48, 9.299, 11.65], [2.39, 13.816, 8.732], [14.586, 4.158, 6.035], [11.4, 14.482, 4.0], [2.561, 1.754, 0.752], [3.473, 14.361, 3.673], [10.406, 14.044, 10.724], [1.702, 10.918, 8.637], [5.015, 7.851, 10.928], [7.026, 0.99, 4.277], [0.101, 9.838, 5.646], [6.267, 7.058, 8.129], [3.587, 4.39, 7.788], [1.694, 11.489, 3.798], [1.022, 2.386, 8.935], [12.181, 6.997, 5.787], [6.103, 11.286, 9.928], [3.234, 7.883, 13.292], [9.446, 10.362, 9.013], [2.099, 0.426, 11.955], [10.769, 4.358, 13.623], [13.68, 5.621, 0.19], [1.983, 5.292, 0.894], [11.656, 3.543, 4.26]], "S": [[3.442, 12.076, 7.771], [2.061, 1.012, 7.462], [14.329, 6.391, 5.999], [5.055, 9.096, 12.771], [0.278, 12.049, 5.446], [3.087, 3.593, 1.899], [13.279, 10.511, 11.905], [4.157, 6.523, 7.43], [1.369, 0.332, 4.19], [11.0, 6.778, 7.654], [1.176, 12.177, 1.737], [3.798, 12.174, 4.115], [10.738, 7.893, 10.848], [3.67, 14.473, 10.431], [12.622, 7.409, 13.91], [0.854, 9.133, 7.638], [2.292, 10.167, 10.643], [3.959, 0.165, 1.524], [3.244, 6.593, 11.461], [1.564, 9.271, 4.019], [12.247, 3.983, 0.678], [1.329, 8.932, 13.709], [0.839, 4.79, 13.63], [2.257, 4.131, 9.568], [13.833, 3.097, 4.211], [12.828, 13.357, 2.699], [0.412, 12.737, 8.944], [12.217, 0.13, 6.064]], "Se": [[13.621, 3.19, 7.98], [7.679, 11.734, 8.05], [12.415, 9.333, 5.252], [0.171, 1.393, 10.896], [10.648, 1.864, 2.893], [3.83, 6.759, 0.685], [12.115, 4.491, 11.639], [10.707, 3.599, 6.409], [6.863, 6.474, 10.371], [0.228, 1.307, 0.801], [3.379, 2.049, 13.155], [8.087, 14.07, 11.204], [4.808, 0.904, 5.25], [4.992, 9.189, 8.926], [0.214, 6.217, 2.17], [14.464, 7.267, 10.532]], "Te": [[8.119, 9.979, 11.384], [6.863, 5.328, 13.972], [7.455, 3.511, 12.008], [5.733, 12.761, 13.722], [9.355, 2.203, 13.499], [8.067, 0.521, 6.646], [5.56, 2.85, 8.421], [5.983, 4.859, 4.775], [9.561, 12.623, 4.032], [6.383, 10.22, 5.719], [10.731, 1.771, 9.575], [10.012, 12.151, 14.41], [2.494, 3.911, 5.479], [7.798, 13.887, 2.425], [7.364, 7.564, 2.453], [7.36, 4.493, 7.205], [7.378, 3.29, 3.069], [1.318, 12.937, 13.146], [7.988, 8.185, 6.489], [11.119, 6.009, 3.597], [11.692, 14.006, 13.099], [9.351, 6.551, 13.999], [5.147, 8.657, 3.601], [5.378, 10.817, 1.234], [7.818, 9.659, 0.617], [11.348, 12.227, 9.208]]}}, "run_times": ["melt and quench on a learned NEP in LAMMPS, and an anneal on PET-MAD-S 1.6, 6 runs (100 atoms): 1,088 to 1,120 s each on 4 vCPUs (AMD EPYC).", "r²SCAN+rVV10 relaxation in VASP, 6 runs (100 atoms): 796 to 1,844 s each on 16 vCPUs (AMD EPYC, Intel Xeon).", "r²SCAN response to a field in VASP, 3 runs (100 atoms): 1,380 to 3,245 s each on 16 vCPUs (AMD EPYC, Intel Xeon).", "r²SCAN+rVV10 force constants in VASP, 3 runs (100 atoms): 660 to 871 s each on 16 vCPUs (AMD EPYC, Intel Xeon).", "r²SCAN+rVV10 elastic constants in VASP, 6 runs (100 atoms): 1,199 to 1,787 s each on 16 vCPUs (AMD EPYC, Intel Xeon).", "HSE06 levels in VASP, 4 runs (100 atoms): 194 to 232 s each on 16 vCPUs (AMD EPYC, Intel Xeon).", "r²SCAN optical spectrum in VASP, 4 runs (100 atoms): 461 to 1,693 s each on 16 vCPUs (AMD EPYC, Intel Xeon).", "r²SCAN response to a field in VASP, with no result: 7,849 s on 16 vCPUs (AMD EPYC)."]}